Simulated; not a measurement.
{"formula": "VFe2Pt", "space_group": "P4/mmm", "property": "magnetic moments under pressure", "method": {"name": "r²SCAN, from cells of slightly less and more volume with the shape and atoms relaxed, at 0 K", "program": "dft", "known_error": "In our tests of r²SCAN on three strongly magnetic metals, the net moment's fall with pressure was within 12% of the measured one in two of them, but three times too small in YFe₂, and in 29 crystals whose d ln m/d ln V was 1 or more, another meta-GGA found no magnetic order in half, and typically differed by a factor of two in the rest."}, "notes": ["The values leave out spin–orbit coupling.", "The remaining notes are on the crystal's structure and ground state.", "r²SCAN puts the magnetic metals Cr, Fe and Co too low in energy beside many of their compounds, so one that has been made can seem unstable, most of all where that element is among its competing phases.", "r²SCAN can give a metal moments that are too large, or that the real one lacks, and can choose the wrong order."], "values": {"log_moment_slope_with_log_volume": 1.05, "hydrostatic_bulk_modulus_GPa": 181}, "structure": {"cell": {"a": 3.759, "c": 3.721}, "sites": [["V", "1a", 0, 0, 0], ["Fe", "2e", 0, 0.5, 0.5], ["Pt", "1c", 0.5, 0.5, 0]], "relaxed_in": "r²SCAN", "starting_structure": "a calculated one from the Open Quantum Materials Database"}, "ground_state": {"method": "r²SCAN", "program": "dft", "energy_above_hull_meV_per_atom": 36, "magnetic_order": "ferrimagnetic"}, "notes_on_the_results": {"notes": ["With 2% less and more volume (steps of 0.02 in ln V), and the shape and atoms relaxed, in the same magnetic order, the pressure changes by +3.80 and −3.44 GPa, which is a bulk modulus of 181 GPa. Each 1% of volume changes a by 0.34% and c by 0.32%.", "The integral of the spin density's size, which is 2.04 μB per atom, changes by −2.12% when squeezed and by +2.08% when stretched, so d ln m/d ln V is 1.05. The net moment changes by −0.001 and +0.002 μB per formula unit."]}, "run_times": {"this_property": ["r²SCAN relaxation in a fixed cell, 7 runs (4 atoms, 3,888 k-points, spin-polarised, 1 step): 6 to 14 s each on 16 vCPUs (AMD EPYC), summing to 67 s."]}}